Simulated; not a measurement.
{"formula": "CrP2O8", "space_group": "C2/c", "property": "a calculation that gave no result", "of": {"calculation": "magnetocrystalline anisotropy", "settings": {"functional": "r2SCAN", "self-consistent": false}}, "method": {"name": "magnetocrystalline anisotropy, for the crystal as relaxed in r²SCAN", "program": "dft"}, "notes": ["The remaining notes are on the crystal's structure and ground state.", "r²SCAN can choose the wrong magnetic order, or give one to a crystal that really has none."], "caution": "The crystal's structure or ground state is in some doubt; see the notes after the results.", "structure": {"cell": {"a": 8.979, "b": 4.853, "c": 13.502, "beta": 106.74}, "sites": [["Cr", "4a", 0, 0, 0], ["P", "8f", 0.1267, 0.4645, 0.3896], ["O", "8f", 0.0302, 0.2052, 0.39], ["O", "8f", 0.0868, 0.3114, 0.9551], ["O", "8f", 0.0854, 0.4318, 0.7707], ["O", "8f", 0.2028, 0.0998, 0.5876]], "relaxed_in": "r²SCAN", "starting_structure": "a calculated one from the Alexandria database"}, "ground_state": {"method": "r²SCAN", "program": "dft", "energy_above_hull_meV_per_atom": 139, "magnetic_order": "ferromagnetic", "kind_of_order_is_decided_in_this_method": false}, "notes_on_the_results": {"notes": ["The anisotropy is not settled, since second variation comes out unstable, and self-consistent runs alone aren't made for an order of so low a symmetry. The finest k-mesh has 54 points, with a smearing of 0.05 eV. An unstable response may be the method's fault, or the calculated collinear order may be no minimum.", "The remaining notes are on the crystal's structure and ground state.", "The magnetic order is undecided, since the lowest states are too close to rank with confidence.", "Without a U, the gap in r²SCAN of a compound with moments on an open d shell can be several times too narrow."]}, "run_times": {"this_calculation": ["r²SCAN single point with force-theorem magnetic anisotropy, stopped by an error, 3 runs (22 atoms, 54 k-points, spin-polarised): 43 to 75 s each on 16 vCPUs (AMD EPYC), summing to 2.7 min.", "r²SCAN single point (22 atoms, 54 k-points, spin-polarised): 23 s on 16 vCPUs (AMD EPYC).", "pymatgen, Ewald sums of magnetic dipoles: 1 s on 4 vCPUs (AMD EPYC).", "Together these used 50 vCPU-minutes."]}}